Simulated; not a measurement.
{"formula": "SiP2O7", "space_group": "P2_1/c", "property": "refractive index and optical absorption", "method": {"name": "r²SCAN by independent particles, moved to HSE06's gap, without excitons, local fields, phonons or spin–orbit coupling", "program": "dft", "known_error": "In our tests on 54 crystals with direct gaps over 1.2 eV, it missed the refractive index measured below the gap by 3% on average, while Abbe numbers were about a quarter too high, and absorption near the edge was often only half the measured."}, "notes": ["The onsets share the error of HSE06's gap. In our tests on 19 crystals other than halides to which it gave over 6 eV, HSE06 missed the measured gap, mostly an edge of absorption, by 0.65 eV on average, and was usually too narrow.", "The remaining notes are on the crystal's structure and ground state.", "The gap in r²SCAN is typically 20 to 30% too narrow, by our tests."], "values": {"refractive_index_at_long_wavelengths": 1.6, "electronic_permittivity": 2.57, "refractive_index_at_589_nm": 1.61, "birefringence_at_long_wavelengths": 0.009, "birefringence_at_589_nm": 0.009, "abbe_number": 97, "onset_of_direct_absorption_at_1_per_μm_eV": 9.24, "onset_above_band_gap_eV": 1.0, "onset_of_direct_absorption_at_10_per_μm_eV": 9.81, "direct_absorption_at_589_nm_per_μm": 0, "efficiency_of_an_ideal_solar_cell_0.5_μm_thick_by_direct_absorption_percent": 0.0}, "structure": {"cell": {"a": 4.729, "b": 12.032, "c": 9.08, "beta": 122.56}, "sites": [["Si", "4e", 0.0681, 0.1494, 0.3467], ["P", "4e", 0.3307, 0.6974, 0.5525], ["P", "4e", 0.5051, 0.5182, 0.804], ["O", "4e", 0.046, 0.7372, 0.5697], ["O", "4e", 0.1805, 0.0361, 0.2621], ["O", "4e", 0.2187, 0.5646, 0.1421], ["O", "4e", 0.2433, 0.6874, 0.3672], ["O", "4e", 0.3516, 0.2363, 0.3359], ["O", "4e", 0.3876, 0.1108, 0.5631], ["O", "4e", 0.4169, 0.5731, 0.6256]], "relaxed_in": "r²SCAN", "starting_structure": "a measured one from the Crystallography Open Database"}, "ground_state": {"method": "r²SCAN", "program": "dft", "energy_above_hull_meV_per_atom": 0, "magnetic_order": "none"}, "notes_on_the_results": {"notes": ["Every transition is moved up by 1.24 eV, which makes the least direct gap 8.24 eV, as in HSE06. That is also its band gap.", "The transition across r²SCAN's least direct gap, at Γ, is forbidden or nearly so: its Kane energy 2|p|²/m is under 0.01 eV. The first transition at that point whose mean Kane energy is 1 eV or more lies 1.51 eV higher.", "Direct absorption that is under 1 per μm, but can still matter in a thick piece, begins at the least direct gap of 8.24 eV.", "Some polarisation reaches 1 per μm at 9.16 eV, and at 9.52 eV all of them do, a spread of 0.35 eV.", "Up to 15 eV, the mean ε₂, smoothed, has a peak of 3.4 at 11.9 eV."]}, "run_times": {"this_property": ["HSE06 single point (40 atoms, 12 k-points): 89 s on 16 vCPUs (Intel Xeon).", "r²SCAN single point with independent-particle optics, 2 runs (40 atoms, 40 k-points): 14 s (1 k-point for the optics, 79 empty bands) and 3.8 min (115 empty bands) on 16 vCPUs (AMD EPYC).", "Together these used 89 vCPU-minutes."]}}